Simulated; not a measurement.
{"formula": "La4MgMn3O12", "space_group": "P-1", "property": "band gap", "method": {"name": "HSE06, without phonons or spin–orbit coupling", "program": "dft", "known_error": "In our tests HSE06 and r²SCAN disagreed on which magnets are half-metals, as on Co₂MnSi and Co₂FeSi, and we have no test of one spin's gap against measurement."}, "notes": ["HSE06 exaggerates a metal's splitting of the spins, and can make a half-metal of one that really has no such gap, or no moments.", "The calculation keeps the crystal's symmetry, so it could miss a gap that needs orbitals or charges to order, or atoms to pair.", "The remaining notes are on the crystal's structure and ground state.", "r²SCAN+U can choose the wrong magnetic order, or give one to a crystal that really has none."], "caution": "The crystal's structure or ground state is in some doubt; see the notes after the results.", "values": {"band_gap_eV": 0.0, "gap_of_one_spin_eV": 4.82, "sizes_of_the_largest_moments_within_atomic_spheres_μB": {"Mn": 3.25}}, "structure": {"cell": {"a": 5.533, "b": 5.519, "c": 7.811, "alpha": 90.22, "beta": 90.02, "gamma": 90.09}, "sites": [["La", "2i", 0.0095, 0.4744, 0.7525], ["La", "2i", 0.4977, 0.9762, 0.7525], ["Mg", "1a", 0, 0, 0], ["Mn", "1b", 0, 0, 0.5], ["Mn", "1e", 0.5, 0.5, 0], ["Mn", "1h", 0.5, 0.5, 0.5], ["O", "2i", 0.0662, 0.9891, 0.2603], ["O", "2i", 0.2269, 0.7194, 0.5394], ["O", "2i", 0.233, 0.7153, 0.9648], ["O", "2i", 0.2805, 0.2244, 0.5388], ["O", "2i", 0.286, 0.2302, 0.9646], ["O", "2i", 0.4282, 0.4898, 0.2548]], "relaxed_in": "r²SCAN+U (U = 1.7 eV on Mn)", "starting_structure": "a guess, made by putting other elements into another crystal's structure, and relaxing or resizing it with learned potentials"}, "ground_state": {"method": "r²SCAN+U", "program": "dft", "energy_above_hull_meV_per_atom": 2, "band_gap_eV": 0.0, "magnetic_order": "ferromagnetic"}, "notes_on_the_results": {"notes": ["It is a half-metal in HSE06: the minority spin has a gap of 4.82 eV, with the Fermi level about 2.6 eV above the gap's lower edge.", "In r²SCAN+U it is a half-metal too.", "The remaining notes are on the crystal's structure and ground state.", "The crystal comes out as a metal with its U, which suits insulators: a U favours moments, and an order of charges or orbitals that would open a gap can be missed."]}, "run_times": {"this_property": ["HSE06 single point with band energies, 2 runs (20 atoms, 64 k-points, bands at 4 k-points, spin-polarised): 21 to 23 min each on 16 vCPUs (AMD EPYC).", "PBEsol+U single point, 6 runs (20 atoms, 12 k-points, spin-polarised): 7 to 11 s each on 4 vCPUs (AMD EPYC), summing to 52 s.", "PBEsol+U search for the lowest filling of the orbitals (20 atoms, 12 k-points, spin-polarised, light settings): 80 s on 4 vCPUs (AMD EPYC).", "Together these used 12 vCPU-hours."]}}